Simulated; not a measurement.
{"formula": "Cs2Gd4Cu4S9", "space_group": "C2/m", "property": "band gap", "method": {"name": "HSE06, without phonons or spin–orbit coupling", "program": "dft", "known_error": "In our tests on 80 compounds of Cu or Ag, HSE06 missed the measured gap by 0.35 eV on average, and was usually too narrow."}, "notes": ["HSE06 with spin–orbit coupling isn't set up here for magnets.", "Coordinates of k are in the reciprocal axes of the conventional cell.", "The remaining notes are on the crystal's structure and ground state.", "r²SCAN can choose the wrong magnetic order, or give one to a crystal that really has none."], "values": {"band_gap_eV": 1.68, "gap_type": "indirect", "valence_top_at": "Γ", "conduction_bottom_at": "zone-boundary point k = (1, 0, −0.5)", "least_direct_gap_eV": 1.75, "least_direct_gap_at": "zone-boundary point k = (1, 0, −0.5)", "band_gap_with_spin_orbit_eV": null}, "structure": {"cell": {"a": 14.094, "b": 3.998, "c": 16.351, "beta": 108.05}, "sites": [["Cs", "4i", 0.0286, 0, 0.7676], ["Gd", "4i", 0.2293, 0, 0.6016], ["Gd", "4i", 0.3467, 0, 0.9466], ["Cu", "4i", 0.2397, 0, 0.218], ["Cu", "4i", 0.4304, 0, 0.5378], ["S", "2a", 0, 0, 0], ["S", "4i", 0.1415, 0, 0.4276], ["S", "4i", 0.2925, 0, 0.0965], ["S", "4i", 0.3334, 0, 0.7751], ["S", "4i", 0.3966, 0, 0.3832]], "relaxed_in": "r²SCAN", "starting_structure": "a calculated one from the Open Quantum Materials Database"}, "ground_state": {"method": "r²SCAN", "program": "dft", "energy_above_hull_meV_per_atom": 6, "band_gap_eV": 1.0, "magnetic_order": "antiferromagnetic"}, "run_times": {"this_property": ["HSE06 single point with band energies (19 atoms, 24 k-points, bands at 5 k-points, spin-polarised): 74 s on 16 vCPUs (AMD EPYC)."]}}